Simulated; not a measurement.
{"material": "amorphous Al₅₄Hf₃₆La₁₀ oxide", "family": "amorphous high-κ oxides", "design": {"base": "Al", "second": "La", "second_percent": 10, "third": "Hf", "third_percent": 36, "fourth": null, "fourth_percent": 0, "nitrogen": 0}, "nominal_atomic_percent": {"Al": 20.15, "Hf": 13.43, "La": 3.73, "O": 62.69}, "method": "One cell of this glass, which learned potentials quenched from the melt and DFT then relaxed. One cell's values scatter about the glass's. Springs kept the hot anions from pairing. So fast a quench leaves more disorder than a real glass has, and the composition may really crystallise or unmix. VASP then calculated the cells in r²SCAN+rVV10 at one k-point, without spin. A cell counts as relaxed if no force is over 0.15 eV/Å. A learned potential proposes how the ions follow a strain or a field, and directions in which it slides are pinned. That can leave one cell's modulus a fifth too high. The moduli are Voigt's averages, an upper bound. Neighbours are counted within 1.32 times the cation's usual distance to its three nearest anions, and their means are over the cations. The mean bond length averages each kind of bond's median. The formation energy is from the elements' crystals and molecules, whose runs had their own cutoff and k-meshes, with no correction. The electrons' responses are plain r²SCAN's. The spectrum is of independent electrons on a finer mesh, with the empty bands raised by HSE06's shift. Tauc's line is fitted where α is 30,000 to 200,000 per cm, and no gap is given where it ends well below the cells' lowest transitions. The index is at 633 nm, from ε∞ in a finite field, with that spectrum's dispersion.", "check_against_measurements": {"summary": "Against measurements on dense films and bulk glasses of oxides and oxynitrides, this method's mean error, and its root-mean-square error in a change, were: density 1% low and 5% (45 cases); Young's modulus 18% low and 21% (29 cases); index 1% high and 3% (34 cases); dielectric constant κ 3% low and 37% (76 cases); Tauc gap 13% low and 23% (31 cases, and 1 with no value). Over amorphous materials of all sorts, they were 1% high and 2% for 50 bond lengths, and 1% high and 13% for 53 coordination numbers. No formation energy or thermal conductivity was compared.", "properties": {"density": {"bar": "met", "least_change_taken_as_resolved": "12%"}, "Young's modulus": {"bar": "missed, with an error in a change of 21% (23% among films), against a bar of 11% and 64% for predicting no change", "least_change_taken_as_resolved": "26%"}, "refractive index": {"bar": "missed, with an error in a change of 4.1% among films, against a bar of 3.5% and 19% for predicting no change", "least_change_taken_as_resolved": "7%"}, "dielectric constant κ": {"bar": "missed, with an error in a change of 37% (45% among films), against a bar of 15% and 90% for predicting no change", "least_change_taken_as_resolved": "57%"}, "Tauc gap": {"bar": "missed, with an error in a change of 23%, against a bar of 9% and 39% for predicting no change", "least_change_taken_as_resolved": "26%"}, "mean bond length": {"bar": "missed, with an error in a change of 2.7% among films, against a bar of 2% and 22% for predicting no change", "least_change_taken_as_resolved": "4%"}, "mean coordination number": {"bar": "missed, with an error in a change of 13% (15% among films), against a bar of 10% and 69% for predicting no change", "least_change_taken_as_resolved": "17%"}}}, "atoms_in_the_cell": {"Al": 20, "Hf": 13, "La": 4, "O": 62}, "density_g_per_cm3": 6.278, "youngs_modulus_gpa": 131.229, "mean_coordination": 5.514, "mean_bond_length_angstrom": 2.033, "formation_energy_ev_per_atom": -3.506, "static_dielectric_constant": 15.753, "refractive_index": 1.897, "tauc_gap_ev": 5.906, "bulk_modulus_gpa": 133.112, "shear_modulus_gpa": 49.124, "electronic_dielectric_constant": 3.521, "hse06_gap_between_levels_at_gamma_ev": 5.643, "failures": [], "structure_from_the_learned_potential": {"cubic_cell_side_angstrom": 10.537, "positions_angstrom": {"Al": [[7.36, 9.468, 5.735], [2.173, 9.715, 2.537], [9.504, 8.596, 8.571], [9.347, 5.312, 7.822], [7.974, 2.942, 6.986], [5.709, 7.265, 0.98], [5.897, 1.968, 1.084], [1.8, 8.753, 7.401], [5.386, 6.079, 4.12], [4.382, 4.641, 1.804], [8.445, 6.956, 5.405], [0.704, 5.573, 5.366], [2.641, 7.388, 4.642], [4.425, 10.134, 6.738], [7.199, 7.856, 3.189], [2.374, 3.26, 5.052], [0.169, 9.869, 0.651], [3.727, 2.133, 9.015], [2.195, 0.338, 4.926], [9.358, 2.977, 4.395]], "Hf": [[2.522, 1.946, 1.712], [5.681, 2.308, 4.732], [0.906, 4.841, 2.455], [9.094, 6.453, 0.258], [2.249, 7.085, 0.247], [6.309, 8.129, 8.261], [4.952, 9.955, 3.235], [1.624, 4.034, 9.382], [6.597, 0.838, 8.589], [7.78, 9.518, 0.342], [3.804, 9.777, 9.985], [9.61, 10.292, 3.74], [7.464, 4.68, 2.579]], "La": [[3.629, 5.883, 7.34], [9.275, 2.357, 0.609], [6.37, 4.419, 9.393], [0.1, 1.286, 7.614]], "O": [[4.781, 0.43, 5.133], [7.586, 3.388, 4.195], [9.754, 6.068, 6.164], [2.88, 5.557, 1.532], [0.448, 6.111, 0.839], [9.2, 9.909, 1.798], [8.555, 4.743, 10.092], [4.319, 2.933, 1.385], [1.142, 0.482, 1.663], [3.009, 0.741, 3.367], [4.198, 7.715, 0.107], [1.973, 2.291, 8.463], [9.406, 4.374, 2.104], [3.824, 9.889, 1.495], [8.038, 9.606, 8.742], [7.968, 6.669, 1.973], [8.219, 2.056, 8.527], [6.531, 9.011, 1.837], [2.01, 6.022, 9.118], [4.076, 6.474, 5.104], [2.617, 10.02, 6.421], [7.691, 7.946, 6.65], [5.799, 9.704, 9.701], [1.948, 4.612, 6.106], [5.353, 4.504, 3.327], [3.144, 1.147, 10.419], [0.128, 9.298, 7.516], [2.206, 8.787, 9.188], [6.34, 8.978, 4.388], [2.229, 3.429, 3.216], [1.391, 6.361, 3.874], [1.206, 3.341, 0.76], [6.261, 10.013, 7.014], [10.506, 4.105, 8.359], [7.067, 7.528, 10.241], [4.107, 3.186, 5.336], [8.581, 0.085, 5.398], [5.755, 6.253, 8.142], [5.793, 1.241, 2.807], [7.265, 0.896, 0.318], [9.619, 1.693, 3.24], [5.662, 5.456, 0.876], [1.876, 7.378, 6.272], [3.73, 3.956, 8.969], [9.324, 6.837, 8.685], [9.698, 8.532, 10.378], [1.412, 8.626, 1.307], [5.507, 2.171, 9.737], [8.759, 8.214, 4.149], [3.213, 8.769, 3.75], [4.386, 8.493, 7.602], [6.438, 2.172, 6.632], [10.226, 0.557, 9.976], [0.962, 9.86, 4.083], [5.422, 7.174, 2.767], [7.082, 3.251, 1.283], [4.339, 0.679, 8.157], [10.535, 4.308, 4.29], [1.518, 1.808, 5.517], [7.812, 4.609, 7.389], [9.398, 2.608, 6.094], [7.149, 6.208, 4.418]]}}, "structure_relaxed_by_dft": {"cubic_cell_side_angstrom": 10.525, "positions_angstrom": {"Al": [[7.391, 9.467, 5.745], [2.163, 9.724, 2.504], [9.465, 8.577, 8.55], [9.307, 5.27, 7.849], [7.97, 2.904, 6.945], [5.71, 7.285, 0.99], [5.88, 1.968, 1.067], [1.745, 8.704, 7.414], [5.368, 6.105, 4.135], [4.374, 4.661, 1.813], [8.448, 6.942, 5.415], [0.704, 5.587, 5.381], [2.618, 7.416, 4.663], [4.386, 10.09, 6.763], [7.212, 7.875, 3.198], [2.405, 3.253, 5.054], [0.162, 9.847, 0.642], [3.733, 2.112, 9.039], [2.42, 0.301, 4.91], [9.333, 3.005, 4.359]], "Hf": [[2.511, 1.986, 1.695], [5.665, 2.311, 4.703], [0.898, 4.86, 2.459], [9.082, 6.456, 0.26], [2.237, 7.089, 0.251], [6.295, 8.109, 8.269], [4.939, 9.906, 3.182], [1.612, 4.027, 9.367], [6.584, 0.82, 8.553], [7.786, 9.529, 0.335], [3.81, 9.714, 9.938], [9.645, 10.3, 3.749], [7.426, 4.702, 2.545]], "La": [[3.621, 5.856, 7.343], [9.256, 2.361, 0.573], [6.355, 4.42, 9.377], [0.145, 1.257, 7.533]], "O": [[4.57, 0.415, 5.138], [7.551, 3.383, 4.169], [9.732, 6.039, 6.189], [2.879, 5.57, 1.537], [0.449, 6.111, 0.833], [9.199, 9.894, 1.811], [8.544, 4.751, 10.039], [4.319, 2.966, 1.364], [1.153, 0.494, 1.595], [3.048, 0.756, 3.247], [4.215, 7.649, 0.043], [1.965, 2.233, 8.552], [9.372, 4.409, 2.08], [3.818, 9.711, 1.476], [8.005, 9.585, 8.718], [7.948, 6.697, 1.972], [8.206, 2.03, 8.486], [6.526, 9.001, 1.818], [2.001, 6.011, 9.112], [4.074, 6.535, 5.129], [2.589, 9.942, 6.466], [7.685, 7.934, 6.655], [5.807, 9.696, 9.704], [1.928, 4.584, 6.11], [5.331, 4.529, 3.336], [3.254, 1.108, 10.474], [0.091, 9.274, 7.487], [2.139, 8.761, 9.206], [6.373, 9.048, 4.372], [2.232, 3.448, 3.228], [1.403, 6.372, 3.879], [1.193, 3.365, 0.763], [6.22, 9.971, 6.979], [10.475, 4.054, 8.366], [7.061, 7.517, 10.223], [4.142, 3.241, 5.35], [8.636, 0.086, 5.432], [5.754, 6.229, 8.091], [5.767, 1.233, 2.799], [7.248, 0.907, 0.328], [9.616, 1.712, 3.218], [5.7, 5.467, 0.927], [1.825, 7.327, 6.282], [3.721, 3.936, 8.936], [9.31, 6.819, 8.678], [9.675, 8.512, 10.359], [1.37, 8.597, 1.34], [5.516, 2.181, 9.699], [8.772, 8.215, 4.166], [3.192, 8.831, 3.818], [4.351, 8.497, 7.717], [6.45, 2.098, 6.568], [10.159, 0.521, 9.94], [1.017, 9.925, 4.068], [5.389, 7.222, 2.79], [7.064, 3.252, 1.266], [4.328, 0.67, 8.157], [10.495, 4.35, 4.272], [1.653, 1.753, 5.515], [7.782, 4.566, 7.366], [9.409, 2.622, 6.055], [7.132, 6.235, 4.416]]}}, "run_times": ["melt and quench on the learned potential PET-MAD-S 1.6 (with VASP's single points, to correct its pressure), 6 runs (99 to 102 atoms): 3,880 to 7,991 s each on 4 vCPUs (AMD EPYC, Intel Xeon).", "r²SCAN+rVV10 relaxation in VASP, 6 runs (99 to 102 atoms): 195 to 885 s each on 16 vCPUs (AMD EPYC, Intel Xeon).", "r²SCAN response to a field in VASP, 4 runs (99 to 102 atoms): 1,608 to 2,166 s each on 16 vCPUs (AMD EPYC).", "r²SCAN+rVV10 force constants in VASP, 4 runs (99 to 102 atoms): 520 to 1,776 s each on 16 vCPUs (AMD EPYC, Intel Xeon).", "r²SCAN+rVV10 elastic constants in VASP, 6 runs (99 to 102 atoms): 818 to 2,693 s each on 16 vCPUs (AMD EPYC, Intel Xeon).", "HSE06 levels in VASP, 4 runs (99 to 102 atoms): 243 to 293 s each on 16 vCPUs (AMD EPYC).", "r²SCAN optical spectrum in VASP, 4 runs (99 to 102 atoms): 643 to 795 s each on 16 vCPUs (AMD EPYC)."]}